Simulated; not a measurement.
{"formula": "CaSb2Te4", "space_group": "R-3m", "property": "dielectric response", "method": {"name": "r²SCAN perturbation theory for the field, and r²SCAN+rVV10 finite displacements for the vibrations, at 0 K", "program": "dft", "known_error": "In our tests against measurements, in r²SCAN, electronic permittivities of main-group and closed-shell compounds were typically 4% too high (65 crystals), and static ones over 40 were from 6 to 130% too high, the largest worst (8, mostly measured at room temperature)."}, "notes": ["In our tests on crystals that have gaps under 1.5 eV and no Pb or Bi, the electronic permittivity was up to 40% off.", "The indices and the reflectance, at normal incidence, hold well below the gap and above the vibrations, and the polarisability is by Clausius and Mossotti's relation. A single permittivity is a mean over directions, and the single index and the reflectance follow from the mean electronic permittivity. The principal indices are listed lowest first, and the birefringence is their spread.", "Tensors have x along a and y in the plane of a and b, and a Born tensor is that of the atom at its site's listed position, with a row for each direction of the field. An element's sites are numbered in the structure's order.", "The listed frequencies are harmonic, at Γ and transverse, with each degenerate set given once. Stability away from Γ wasn't calculated.", "The remaining notes are on the crystal's structure and ground state.", "The ground state's two gaps alone don't show whether spin–orbit coupling has inverted the bands.", "Without spin–orbit coupling, a narrow gap in r²SCAN+rVV10 of a compound of Sb, Te, Hg or Tl can be too wide as well as too narrow.", "With spin–orbit coupling a gap in r²SCAN+rVV10 is usually too narrow, unless the bands are inverted, so it needn't be nearer the real one than the gap without."], "caution": "Some of these results are doubtful; see the notes after them.", "structure": {"cell": {"a": 4.341, "c": 42.361}, "sites": [["Ca", "3a", 0, 0, 0], ["Sb", "6c", 0, 0, 0.4254], ["Te", "6c", 0, 0, 0.1309], ["Te", "6c", 0, 0, 0.2885]], "relaxed_in": "r²SCAN+rVV10", "starting_structure": "a calculated one, made by putting other elements into a structure from the Materials Project or the Crystallography Open Database and relaxing it with the learned potential PET-OMat"}, "values": {"static_permittivity": 52.3, "electronic_permittivity": 17.2, "ionic_permittivity": 35.1, "refractive_index": 4.14, "principal_refractive_indices": [3.519, 4.421, 4.421], "birefringence": 0.903, "reflectance_below_the_gap": 0.373, "electronic_polarisability_Å3_per_formula_unit": 46.4, "static_permittivity_tensor": [[69.4, 0, 0], [0, 69.4, 0], [0, 0, 18.2]], "electronic_permittivity_tensor": [[19.5, 0, 0], [0, 19.5, 0], [0, 0, 12.4]], "born_charges_e": [{"site": "Ca", "mean": 2.95, "tensor": [[2.35, 0, 0], [0, 2.35, 0], [0, 0, 4.14]]}, {"site": "Sb", "mean": 5.3, "tensor": [[6.91, 0, 0], [0, 6.91, 0], [0, 0, 2.08]]}, {"site": "Te1", "mean": -2.62, "tensor": [[-3.74, 0, 0], [0, -3.74, 0], [0, 0, -0.38]]}, {"site": "Te2", "mean": -4.16, "tensor": [[-4.35, 0, 0], [0, -4.35, 0], [0, 0, -3.76]]}], "infrared_active_frequencies_cm-1": [61, 93, 102, 162, 164, 206], "permittivity_that_each_adds": [23.9, 0.6, 8.06, 1.24, 0.63, 0.69], "other_optical_frequencies_cm-1": [32, 51, 86, 111, 119, 174], "highest_polar_longitudinal_frequency_cm-1": 226}, "ground_state": {"method": "r²SCAN+rVV10", "program": "dft", "energy_above_hull_meV_per_atom": 39, "magnetic_order": "none"}, "notes_on_the_results": {"notes": ["The least direct gap is only 0.67 eV in r²SCAN+rVV10, whose gaps are usually too narrow, so the electronic permittivity and the figures that grow with it may be too large. In our tests r²SCAN's ε∞ was 7% above measurement in GaAs, but 29% in Cu₂O, whose band edge has d states.", "Of the 35.1 that the ions add to the mean permittivity, 23.9 comes from the vibration at 61 cm⁻¹ (kinetic energy 49% Te and 44% Sb) and 8.06 from that at 102 cm⁻¹ (71% Te and 25% Sb). The polar vibrations' mean frequency, weighted by what each adds and taken over inverse squares, is 69 cm⁻¹.", "The lowest optical vibration's kinetic energy is 55% Sb and 45% Te, and the highest one's 86% Ca.", "Spin–orbit coupling may invert the bands, and these values, which leave it out, could then be far off.", "The structure's symmetry forbids piezoelectricity."]}, "run_times": {"this_property": ["r²SCAN+rVV10 finite-difference Γ-point phonons with their ground state (7 atoms, 196 k-points): 5 s on one H100 GPU.", "r²SCAN DFPT permittivity and Born charges with their ground state (7 atoms, 196 k-points, further k-points of its own for the field's response): 29 s on 16 vCPUs (AMD EPYC).", "Together these used 7.7 vCPU-minutes and 5 s of an H100."]}}